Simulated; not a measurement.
{"material": "amorphous Al₅₆Hf₄₄ oxynitride with 5% N", "nominal_atomic_percent": {"Al": 20.91, "Hf": 16.43, "N": 3.13, "O": 59.53}, "how_its_cells_were_made": "The learned potential PET-MAD-S 1.6 cooled 6 melts of about 100 atoms (starting temperature 4100 to 4500 K) at 91 to 98 K/ps, with its pressure corrected to DFT's, to 45% of their starting temperature, and then to 300 K in a few ps. VASP, in r²SCAN+rVV10 without spin, then relaxed each glass's atoms and volume at 0 K. Springs kept the hot anions from pairing. So fast a quench leaves more disorder than a real glass has, and the composition may really crystallise or unmix.", "cell": "Number 2 of 6. One cell's values scatter about the glass's.", "atoms_in_the_cell": {"Al": 21, "Hf": 17, "N": 3, "O": 61}, "structure": {"method": "A learned potential's quench, last relaxed in r²SCAN+rVV10 by our DFT code.", "cubic_cell_side_angstrom": 10.561, "positions_angstrom": {"Al": [[2.21, 10.25, 8.37], [7.94, 0.18, 5.45], [2.09, 6.04, 1.86], [5.56, 4.85, 3.16], [10.23, 4.05, 10.26], [0.59, 1.69, 3.44], [4.03, 4.38, 10.09], [5.49, 6.68, 5.44], [9.76, 7.97, 4.2], [4.92, 9.81, 5.66], [5.01, 7.36, 1.93], [9.68, 5.72, 2.08], [2.46, 0.56, 1.16], [8.05, 7.97, 7.01], [2.11, 2.28, 8.92], [5.03, 1.14, 8.0], [1.81, 3.46, 1.23], [8.63, 6.49, 9.59], [2.71, 4.18, 4.34], [5.41, 10.18, 3.06], [5.89, 6.06, 8.15]], "Hf": [[7.89, 9.73, 1.53], [2.92, 7.86, 4.38], [7.55, 3.16, 8.53], [8.01, 2.79, 3.41], [2.59, 1.45, 5.88], [10.32, 3.06, 6.28], [0.25, 9.98, 5.92], [8.45, 5.44, 5.28], [2.98, 7.31, 9.7], [3.2, 5.1, 7.14], [5.52, 9.18, 9.27], [0.33, 8.68, 1.11], [5.53, 3.2, 5.54], [5.31, 1.9, 0.88], [0.29, 6.55, 7.69], [7.18, 4.67, 0.73], [9.04, 10.14, 8.9]], "N": [[6.84, 4.46, 4.46], [9.63, 7.17, 6.21], [5.24, 5.24, 6.62]], "O": [[5.41, 10.12, 7.39], [2.75, 5.85, 5.09], [0.35, 9.91, 8.08], [1.76, 9.68, 1.79], [5.8, 3.55, 10.06], [5.42, 0.77, 9.72], [4.39, 3.73, 3.84], [3.2, 7.3, 2.4], [9.46, 3.77, 4.59], [8.63, 4.0, 7.07], [8.52, 6.39, 0.75], [2.24, 4.52, 2.68], [3.13, 3.75, 8.67], [4.17, 0.53, 1.79], [7.33, 9.47, 10.17], [4.4, 8.02, 5.88], [8.1, 9.75, 7.07], [1.35, 2.9, 4.66], [2.74, 5.53, 0.3], [8.57, 3.48, 10.28], [3.31, 1.24, 7.94], [1.59, 1.87, 2.01], [6.72, 0.73, 2.13], [4.0, 9.55, 3.99], [5.57, 5.68, 1.49], [7.26, 5.44, 9.12], [2.1, 0.69, 9.96], [3.57, 3.03, 0.68], [6.15, 8.75, 2.17], [2.3, 10.02, 6.54], [4.71, 7.92, 0.17], [6.31, 3.26, 2.06], [8.46, 4.41, 2.22], [9.29, 8.65, 2.46], [9.04, 7.87, 8.65], [4.4, 5.85, 9.04], [3.44, 9.11, 8.94], [1.07, 3.08, 10.09], [8.44, 1.44, 8.66], [10.03, 5.47, 9.21], [0.83, 4.79, 6.91], [9.21, 6.37, 3.68], [6.42, 10.0, 4.66], [7.15, 7.05, 5.77], [7.18, 1.86, 5.04], [9.62, 10.06, 0.31], [1.14, 2.04, 7.38], [5.93, 2.54, 7.5], [1.08, 7.78, 10.03], [5.17, 6.57, 3.71], [9.48, 1.53, 2.98], [0.56, 6.86, 2.06], [3.34, 3.41, 6.0], [0.96, 8.34, 4.62], [0.23, 4.52, 1.28], [9.59, 1.14, 5.98], [1.27, 0.49, 4.54], [2.28, 6.84, 7.81], [6.43, 7.73, 8.16], [9.15, 9.53, 4.79], [4.52, 1.15, 5.51]]}}, "density": {"method": "The volume that VASP's r²SCAN+rVV10 gave after the learned potential's quench.", "known_error": "It was 4% from the measured density (root mean square) in 45 oxide glasses and dense films.", "g_per_cm3": 6.51}, "thermal_conductivity": {"method": "Calculated by the harmonic theory of Allen and Feldman, in r²SCAN+rVV10 without spin, by our plane-wave PAW DFT code. That relaxed the cell's atoms again at its volume, to 0.003 eV/Å, and found its force constants by perturbation theory, at 500 eV and Γ. They were interpolated to 4×4×4 wavevectors, with the long-ranged forces of the Born charges. A mode's diffusivity sums its couplings to the others by the heat flux, and we gave that sum's delta function a Gaussian's standard deviation of 1.3 meV, which is four spacings of the lower half of the modes. The modes have Bose–Einstein statistics, and the structure is frozen at every temperature. Anharmonicity, the long free paths of sound waves, any electrons' heat and a film's interfaces are left out.", "known_error": "It usually reads low, and it failed its check on films. For about 55 bulk oxide glasses at room temperature, it gave a median 0.8 of the measured value, and 0.65 to 1.1 for eight in ten. About a quarter of those were measured as diffusivities, which we multiplied by our own heat capacities. For 19 oxide and nitride films the median was 0.8 too, but that range was 0.5 to 1.6, and it predicted the changes between one laboratory's films no better than assuming none. In–Zn and In–Ga–Zn oxides read 0.45 to 0.75, and no oxide of Hf or Zr could be checked. Other temperatures are nearly unchecked, and the cold values can be much lower still, as Si₃N₄'s was at 100 K.", "at_300_k_w_per_m_k": 0.871, "along_x_y_and_z_at_300_k_w_per_m_k": [0.862, 0.877, 0.876], "by_temperature_w_per_m_k": {"100 K": 0.351, "150 K": 0.529, "200 K": 0.676, "250 K": 0.788, "300 K": 0.871, "400 K": 0.98, "500 K": 1.04, "600 K": 1.08}}, "dielectric_response": {"method": "Perturbation theory in r²SCAN+rVV10 by our DFT code, on a shifted 2×2×2 mesh, with the ions' part from the harmonic modes at Γ. One soft mode can dominate that part in a cell.", "known_error": "These weren't themselves checked against measurements. In 356 oxide cells both constants were a median 2% above those of a method in VASP, whose static constant erred by about 25% against measured oxides. That one was 1.6 to 1.8 times too high for five of nine films with much La or Zr, and only 0.4 to 0.6 of the four highest measured constants, those of Nb₂O₅, SrTa₂O₆, LaLuO₃ and a bismuth borate.", "electronic_dielectric_constant": 3.69, "static_dielectric_constant": 13.5, "mean_born_charges_e": {"Al": 2.95, "Hf": 4.64, "N": -2.7, "O": -2.18}}, "run_times": ["r²SCAN+rVV10 relaxation, perturbation theory with a field and Allen–Feldman sums in our DFT code (102 atoms): 641 s on 16 vCPUs (AMD EPYC)."]}